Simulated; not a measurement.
{"formula": "KICl4", "space_group": "I4/mcm", "property": "relaxed structure and formation energy", "method": {"name": "r²SCAN+rVV10", "program": "dft"}, "notes": ["The values with spin–orbit coupling rest on a further run, with no atom moved. All the others leave it out.", "The hull is built from a list of measured and predicted phases of these elements, in the same method. Most of those were relaxed by a learned potential and then loosely by DFT, which in a few left the potential's cell as it was.", "The formation energy is relative to bcc K, solid I₂ and Cl₂ molecules.", "The gap of a halide in r²SCAN+rVV10 is typically 25 to 35% too narrow, by our tests.", "With spin–orbit coupling a gap in r²SCAN+rVV10 is usually too narrow, so it needn't be nearer the real one than the gap without."], "structure": {"cell": {"a": 7.444, "c": 13.288}, "sites": [["K", "4a", 0, 0, 0.25], ["I", "4d", 0, 0.5, 0], ["Cl", "16l", 0.1707, 0.6707, 0.133]], "relaxed_in": "r²SCAN+rVV10", "before_relaxation": {"source": "a calculated one from the Alexandria database", "space_group": "Ibam", "cell": {"a": 7.681, "b": 7.799, "c": 13.771}, "sites": [["K", "4a", 0, 0, 0.25], ["I", "4d", 0.5, 0, 0], ["Cl", "16k", 0.1646, 0.3351, 0.1294]]}}, "values": {"formation_energy_eV_per_atom": -1.054, "energy_above_hull_meV_per_atom": 0, "cohesive_energy_eV_per_atom": 2.32, "band_gap_eV": 2.59, "gap_is_direct": false, "least_direct_gap_eV": 2.61, "density_g_per_cm3": 2.78, "volume_Å3_per_atom": 30.68, "magnetic_order": "none", "formation_energy_with_spin_orbit_eV_per_atom": -1.056, "band_gap_with_spin_orbit_eV": 2.49, "least_direct_gap_with_spin_orbit_eV": 2.49, "dimensions_of_bonding": 3, "is_polar": false, "nearest_neighbours_Å": {"I–Cl": 2.52, "K–Cl": 3.17}, "neighbours": {"K": "8 Cl at 3.17 Å [KCl₈ square antiprism]", "I": "4 Cl at 2.52 Å [ICl₄ square]", "Cl": "1 I at 2.52 Å and 2 K at 3.17 Å"}, "lowest_mixture_of_other_formulas": [{"formula": "ICl3", "space_group": "P-1", "share_of_atoms": 0.667, "formation_energy_eV_per_atom": -0.355, "structure_is_from": "the Materials Project"}, {"formula": "KCl", "space_group": "Fm-3m", "share_of_atoms": 0.333, "formation_energy_eV_per_atom": -2.288, "structure_is_from": "the Materials Project"}], "energy_above_that_mixture_meV_per_atom": -55}, "measured": ["Measured on KICl4 (monoclinic, H0_10, P21/c): formation enthalpy -570 kJ/mol (298 K).", "Measured on KICl4 (P21/c): volume 32.35 Å³/atom (diffraction)."], "notes_on_the_results": {"notes": ["DFT reaches this structure both by itself and after a learned potential has taken the relaxation's first steps. No distortion of lower symmetry was looked for, except any that an order of spins or orbitals brings, so the crystal may be unstable against one.", "The crystal's relaxation began in space group Ibam with 12 atoms in the primitive cell, and ended within 0.03 Å of the higher symmetry of space group I4/mcm.", "An estimate puts this formula's other structure higher. It rests on a stored DFT result in the DFT code's r²SCAN, shifted by a fit to the scale of the DFT code's r²SCAN+rVV10. Only the shift depends on a structure that a learned potential relaxed. The nearest is in space group P2_1/c, and is estimated to lie about 45 meV per atom higher.", "The relaxed crystal is itself among the listed phases, one from Alexandria.", "No moments survive from a start with parallel spins.", "The band gap is indirect, from a point near k = (0.33, 0, 1) to the zone-boundary point k = (0.5, 0.5, 0). The least direct gap lies at the zone-boundary point k = (0, 0, 1). Here k is in the reciprocal axes of the conventional cell."], "on_the_method": {"known_error": "On compounds with a large volume per atom in our tests, it missed measured formation enthalpies by 0.06 eV per atom and volumes by 1.7% on average. Its competing phases and elements may have used any of our builds. Put on one zero, their energies agreed within 0.13 meV per atom in nine of ten, but about one magnetic run in fifty ended in another state."}}, "run_times": {"relaxation_and_ground_state": ["The learned potential PET-MAD, first guess at the structure, which DFT may not use (12 atoms): 11 s on 4 vCPUs (AMD EPYC).", "r²SCAN+rVV10 single point, 4 runs (12 atoms): from 7 s (5×5×5 k-mesh) to 19 s (3×3×3 k-mesh, spin-polarised) on 4 vCPUs (AMD EPYC), summing to 46 s.", "r²SCAN+rVV10 relaxation, 2 runs (12 atoms): 12 s (3×3×3 k-mesh, 6 steps) and 23 s (16 k-points, 5 steps) on 4 vCPUs (AMD EPYC).", "r²SCAN+rVV10 single point with band energies, 2 runs (12 atoms, 3×3×3 k-mesh): 13 s (bands at 15 k-points) and 16 s (bands at 30 k-points) on 4 vCPUs (AMD EPYC).", "r²SCAN+rVV10+SOC single point with band energies, 2 runs (12 atoms, 16 k-points): 12 s (bands at 10 k-points) and 15 s (with a search for the band edges over many further k-points) on 16 vCPUs (Intel Xeon).", "Together these used 15 vCPU-minutes."]}}